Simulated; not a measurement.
{"formula": "FrZnVF6", "space_group": "Imma", "property": "magnetic ground state among collinear orders", "method": {"name": "r²SCAN+U (U = 1 eV on V)", "program": "dft", "known_error": "On oxides and halides with a U in our tests, it told rightly whether a magnet has a net moment or is an antiferromagnet in 158 of 184, missed measured ordered moments by 0.3 μB on average, and gave an order to 10 of 11 that really have none."}, "notes": ["The moments are spins alone, and a site's is that within a sphere whose radius is about 0.4 of its atom's shortest bond.", "The values with spin–orbit coupling rest on a further run, with no atom moved and the spins started along c. All the others leave it out.", "Nearly all the compounds of Fr from which the hull is built are copies of like elements' compounds, so a missing competing phase is likelier than usual.", "In our tests on five chlorides and bromides, the gap in r²SCAN with a U was up to 1.5 eV too narrow. We have tested no fluoride, whose gap may be several eV too narrow."], "caution": "Some of these results are doubtful; see the notes after them.", "values": {"magnetic_order": "antiferromagnetic", "kind_of_order_is_decided_in_this_method": true, "net_moment_μB_per_formula_unit": 0.0, "site_moments_μB": {"V": [1.53, -1.53]}, "with_spin_orbit": {"sizes_of_spin_moments_μB": {"V": 1.52}}, "without_it_on_the_same_k_points": {"sizes_of_spin_moments_μB": {"V": 1.53}}, "list_of_orders": [{"order": "the ground state's order (spins opposed in all of the V–V pairs at 3.75 Å and all at 6.38 Å)", "energy_meV_per_magnetic_atom": -1.5}, {"order": "spins opposed in all of the V–V pairs at 3.75 Å and half at 6.38 Å", "energy_meV_per_magnetic_atom": -1.5}, {"order": "spins opposed in all of the V–V pairs at 3.75 Å and none at 6.38 Å", "energy_meV_per_magnetic_atom": -1.5}, {"order": "spins opposed in half of the V–V pairs at 3.75 Å and half at 6.38 Å", "energy_meV_per_magnetic_atom": -0.7}, {"order": "parallel spins", "energy_meV_per_magnetic_atom": 0}]}, "structure": {"cell": {"a": 7.318, "b": 7.501, "c": 10.461}, "sites": [["Fr", "4e", 0, 0.25, 0.6217], ["Zn", "4c", 0.25, 0.25, 0.25], ["V", "4a", 0, 0, 0], ["F", "4e", 0, 0.25, 0.3202], ["F", "4e", 0, 0.25, 0.9352], ["F", "16j", 0.1869, 0.0518, 0.1226]], "relaxed_in": "r²SCAN+U (U = 1 eV on V)", "starting_structure": "a guess, made by putting other elements into another crystal's structure, with its cell estimated from like compounds, by learned potentials and a fit to DFT's volumes"}, "ground_state": {"method": "r²SCAN+U", "program": "dft", "energy_above_hull_meV_per_atom": 0}, "notes_on_the_results": {"notes": ["By their coarse meshes of k-points, the list's energies can be several meV off.", "Spins are opposed in all of the V–V pairs at 3.75 Å. The spins form alternating (011) layers, 3.0 Å apart. The pairs that F bridges at over 140° are V–F–V at 3.75 Å (140°), all opposed.", "This is the lowest state found from eight collinear starts. The list's distances and energies, per V, are from rougher runs with fewer k-points, on the structure relaxed from parallel spins. With the full k-points, and relaxed only where that promised a gain, this state lies 1.6 meV per V below parallel spins. Relaxing this order promised next to no gain, so its structure is the one to which the parallel start relaxed. The list leaves out further states, from 0.0 up.", "The electrons with a U may settle in several states, and this is the lowest that a search found in this cell."]}}